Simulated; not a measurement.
{"formula": "Ba4MnGa2S6F4", "space_group": "Cmce", "property": "a calculation that gave no result", "of": {"calculation": "the dielectric response"}, "method": {"name": "the dielectric response, for the crystal as relaxed in r²SCAN", "program": "dft"}, "notes": ["Perturbation theory here doesn't take r²SCAN with spin. So this calculation moves atoms for the vibrations and the Born charges, and takes the electronic permittivity from HSE06, or failing that from PBEsol. It also repeats the whole in PBEsol, for comparison.", "The remaining notes are on the crystal's structure and ground state.", "r²SCAN can choose the wrong magnetic order, or give one to a crystal that really has none."], "caution": "The crystal's structure or ground state is in some doubt; see the notes after the results.", "structure": {"cell": {"a": 18.794, "b": 6.157, "c": 12.826}, "sites": [["Ba", "16g", 0.1724, 0.2341, 0.3744], ["Mn", "4a", 0, 0, 0], ["Ga", "8f", 0, 0.1438, 0.6737], ["S", "8f", 0, 0.2305, 0.3431], ["S", "16g", 0.1, 0.2235, 0.1029], ["F", "8d", 0.2475, 0, 0], ["F", "8e", 0.25, 0.4827, 0.25]], "relaxed_in": "r²SCAN", "starting_structure": "a measured one from the Crystallography Open Database"}, "ground_state": {"method": "r²SCAN", "program": "dft", "energy_above_hull_meV_per_atom": 0, "magnetic_order": "antiferromagnetic"}, "notes_on_the_results": {"notes": ["It was stopped before it finished.", "The remaining notes are on the crystal's structure and ground state.", "Without a U, the gap in r²SCAN of a compound with moments on an open d shell can be several times too narrow."]}, "run_times": {"this_calculation": ["r²SCAN finite-difference Γ-point phonons with their ground state, unfinished (68 atoms, 12 k-points, spin-polarised): 6.1 h on 16 vCPUs (AMD EPYC)."]}}